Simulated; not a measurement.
{"formula": "HoNiSb2", "space_group": "P4/nmm", "property": "plasma frequency and Fermi velocity", "method": {"name": "r²SCAN", "program": "Our DFT code and BoltzTraP2 26.3.1", "known_error": "In our tests on 28 metals, its plasma frequencies missed the measured ones by 13% in the median and were mostly too high, most of all in the magnets Fe and FeSn, at 1.7 and 2.6 times the measured."}, "notes": ["BoltzTraP2 interpolated the bands from 726 irreducible k-points. The sums over the Fermi surface are at 300 K, without spin–orbit coupling. The plasma frequency is Drude's, unscreened. All electrons are taken to have one mean free path λ, which isn't calculated. Correlations that make electrons heavier are left out.", "The remaining notes are on the crystal's structure and ground state.", "Ho is calculated as trivalent, with its 4f electrons held in the core, so their moment and levels are left out. Its PAW file is pslibrary's, regenerated with an added f projector that was set by agreement with VASP.", "The ground state's values with spin–orbit coupling are our DFT code's without it, plus the changes that VASP finds in r²SCAN, since our DFT code can't add it with our PAW files that hold 4f electrons in the core."], "structure": {"origin_choice": 2, "cell": {"a": 4.326, "c": 9.349}, "sites": [["Ho", "2c", 0.25, 0.25, 0.2379], ["Ni", "2a", 0.75, 0.25, 0], ["Sb", "2b", 0.75, 0.25, 0.5], ["Sb", "2c", 0.25, 0.25, 0.8604]], "relaxed_in": "r²SCAN", "starting_structure": "a calculated one from the Materials Project"}, "values": {"plasma_frequency_eV": 4.11, "rms_fermi_velocity_1e5_m_per_s": 5.17, "resistivity_times_mean_free_path_1e-16_ohm_m2": 17.1, "lowest_plasma_frequency_eV": 2.64, "highest_plasma_frequency_eV": 4.67, "resistivity_times_mean_free_path_along_best_axis_1e-16_ohm_m2": 13.6, "resistivity_times_mean_free_path_along_worst_axis_1e-16_ohm_m2": 35.3}, "ground_state": {"method": "r²SCAN", "program": "our DFT code", "energy_above_hull_meV_per_atom": 66, "magnetic_order_without_4f_moments": "none"}, "notes_on_the_results": {"notes": ["The plasma frequency is 4.67 eV in the ab plane and 2.64 along c, with a root mean square of 4.11. On their own k-mesh, these sums have 0.53 states per eV and atom at the Fermi level.", "The resistivity times λ is 13.6 × 10⁻¹⁶ Ω m² in the ab plane and 35.3 along c, with a harmonic mean of 17.1."]}, "run_times": {"this_property": ["Our DFT code, r²SCAN single point with band energies, 2 runs (8 atoms, 294 k-points): 17 s (bands at 56 k-points) and 23 s (bands at 126 k-points) on 4 vCPUs (AMD EPYC).", "Our DFT code, r²SCAN single point with band energies, 5 runs (8 atoms, 294 k-points): from 14 s (bands at 288 k-points) to 20 s (bands at 726 k-points) on 16 vCPUs (AMD EPYC), summing to 83 s.", "BoltzTraP2, band interpolation and Boltzmann transport, 4 runs (8 atoms, 6 bands): from 5 s (288 irreducible k-points) to 8 s (726 irreducible k-points) on 4 vCPUs (Intel Xeon), summing to 25 s.", "Together these used 26 vCPU-minutes."]}}